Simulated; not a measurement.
{"material": "amorphous Al₆₅Si₃₅ oxynitride with 20% N", "family": "silicate glasses and oxynitrides", "design": {"base": "Si", "second": "Al", "second_percent": 65, "third": null, "third_percent": 0, "fourth": null, "fourth_percent": 0, "nitrogen": 20}, "nominal_atomic_percent": {"Al": 25.77, "N": 12.07, "O": 48.29, "Si": 13.87}, "method": "One cell of this glass, which learned potentials quenched from the melt and DFT then relaxed. One cell's values scatter about the glass's. Springs kept the hot anions from pairing. So fast a quench leaves more disorder than a real glass has, and the composition may really crystallise or unmix. VASP then calculated the cells in r²SCAN+rVV10 at one k-point, without spin. A learned potential proposes how the ions follow a strain or a field, and directions in which it slides are pinned. That can leave one cell's modulus a fifth too high. The moduli are Voigt's averages, an upper bound. Neighbours are counted within 1.32 times the cation's usual distance to its three nearest anions, and their means are over the cations. The mean bond length averages each kind of bond's median. The formation energy is from the elements' crystals and molecules, with no correction. The electrons' responses are plain r²SCAN's. The spectrum is of independent electrons on a finer mesh, with the empty bands raised by HSE06's shift. Tauc's line is fitted where α is 30,000 to 200,000 per cm, and no gap is given where it ends well below the cells' lowest transitions. The index is at 633 nm, from ε∞ in a finite field, with that spectrum's dispersion.", "check_against_measurements": {"summary": "Against measurements on dense films and bulk glasses of oxides and oxynitrides, this method's mean error, and its root-mean-square error in a change, were: density 1% low and 5% (45 cases); Young's modulus 18% low and 21% (29 cases); index 1% high and 3% (34 cases); dielectric constant κ 3% low and 37% (76 cases); Tauc gap 13% low and 23% (31 cases, and 1 with no value). Over amorphous materials of all sorts, they were 1% high and 2% for 50 bond lengths, and 1% high and 13% for 53 coordination numbers. No formation energy or thermal conductivity was compared.", "properties": {"density": {"bar": "met", "least_change_taken_as_resolved": "12%"}, "Young's modulus": {"bar": "missed, with an error in a change of 21% (23% among films), against a bar of 11% and 64% for predicting no change", "least_change_taken_as_resolved": "26%"}, "refractive index": {"bar": "missed, with an error in a change of 4.1% among films, against a bar of 3.5% and 19% for predicting no change", "least_change_taken_as_resolved": "7%"}, "dielectric constant κ": {"bar": "missed, with an error in a change of 37% (45% among films), against a bar of 15% and 90% for predicting no change", "least_change_taken_as_resolved": "45%"}, "Tauc gap": {"bar": "missed, with an error in a change of 23%, against a bar of 9% and 39% for predicting no change", "least_change_taken_as_resolved": "26%"}, "mean bond length": {"bar": "missed, with an error in a change of 2.7% among films, against a bar of 2% and 22% for predicting no change", "least_change_taken_as_resolved": "4%"}, "mean coordination number": {"bar": "missed, with an error in a change of 13% (15% among films), against a bar of 10% and 69% for predicting no change", "least_change_taken_as_resolved": "17%"}}}, "atoms_in_the_cell": {"Al": 26, "N": 12, "O": 49, "Si": 14}, "density_g_per_cm3": 3.007, "youngs_modulus_gpa": 153.895, "mean_coordination": 4.325, "mean_bond_length_angstrom": 1.779, "formation_energy_ev_per_atom": -2.696, "static_dielectric_constant": 7.716, "refractive_index": 1.72, "tauc_gap_ev": 5.357, "bulk_modulus_gpa": 121.052, "shear_modulus_gpa": 59.736, "electronic_dielectric_constant": 2.905, "hse06_gap_between_levels_at_gamma_ev": 4.453, "failures": [], "structure_from_the_learned_potential": {"cubic_cell_side_angstrom": 10.42, "positions_angstrom": {"Al": [[3.649, 9.725, 7.955], [2.179, 10.211, 4.883], [5.235, 2.649, 3.002], [3.105, 7.856, 5.573], [6.622, 8.77, 6.433], [0.122, 6.344, 8.416], [9.232, 8.845, 4.706], [5.795, 9.066, 1.342], [3.135, 0.705, 2.469], [5.343, 7.583, 9.085], [4.713, 4.648, 8.565], [10.231, 0.417, 3.21], [2.377, 2.542, 8.399], [1.276, 8.106, 2.841], [4.204, 3.415, 0.559], [0.585, 6.723, 0.855], [4.651, 6.229, 1.227], [4.265, 5.22, 4.079], [5.233, 6.559, 6.166], [7.24, 3.0, 6.912], [6.771, 7.16, 3.538], [9.134, 9.152, 1.264], [3.977, 2.666, 6.006], [0.794, 9.4, 7.068], [0.934, 3.781, 0.104], [7.803, 6.651, 1.016]], "N": [[3.6, 1.135, 8.135], [0.193, 2.306, 9.659], [1.841, 7.961, 1.137], [4.907, 8.331, 5.58], [0.088, 3.212, 1.649], [2.512, 9.303, 6.576], [9.804, 0.441, 1.442], [8.032, 2.178, 0.314], [0.866, 2.463, 7.148], [3.447, 6.043, 5.558], [3.364, 3.893, 7.359], [4.641, 7.906, 0.35]], "O": [[5.543, 2.33, 6.882], [7.488, 8.501, 1.397], [0.688, 5.507, 10.002], [10.25, 8.244, 8.21], [8.377, 9.943, 9.784], [9.471, 7.49, 0.505], [6.224, 6.427, 1.934], [7.613, 2.433, 5.325], [8.07, 4.905, 0.674], [8.568, 2.381, 7.792], [10.196, 0.213, 8.027], [2.582, 3.278, 10.092], [0.553, 6.415, 2.653], [2.713, 9.037, 9.248], [3.55, 10.046, 1.228], [4.452, 5.102, 10.307], [1.408, 5.974, 7.341], [4.572, 3.452, 4.472], [3.931, 0.117, 4.06], [6.292, 10.411, 5.357], [7.542, 8.256, 4.796], [9.809, 4.673, 4.136], [5.091, 2.986, 9.408], [5.336, 9.022, 8.057], [10.006, 7.219, 4.989], [1.677, 4.162, 5.286], [3.74, 5.386, 2.455], [8.102, 9.358, 7.165], [6.863, 6.961, 6.912], [0.256, 9.83, 5.426], [6.502, 0.949, 8.725], [0.044, 2.267, 4.246], [5.845, 5.952, 4.549], [1.593, 0.386, 3.247], [6.63, 4.546, 7.764], [8.998, 5.711, 8.054], [5.604, 8.761, 3.085], [8.393, 6.538, 2.945], [2.333, 8.449, 4.137], [6.125, 0.228, 0.72], [5.893, 3.506, 1.582], [8.177, 3.209, 2.783], [10.05, 8.924, 2.993], [6.276, 1.338, 3.313], [2.511, 1.708, 5.329], [4.668, 6.344, 7.963], [8.633, 0.237, 4.14], [6.951, 6.776, 9.468], [3.789, 2.281, 2.008]], "Si": [[9.755, 3.404, 3.156], [7.532, 3.524, 1.268], [7.237, 0.788, 10.169], [10.047, 1.952, 8.127], [9.065, 9.456, 8.394], [9.743, 1.914, 0.679], [2.404, 5.059, 6.481], [7.445, 5.981, 8.094], [1.141, 2.645, 5.5], [9.751, 6.231, 3.763], [3.086, 8.742, 0.364], [5.165, 9.533, 4.437], [7.298, 1.091, 4.523], [5.134, 1.717, 8.385]]}}, "structure_relaxed_by_dft": {"cubic_cell_side_angstrom": 10.417, "positions_angstrom": {"Al": [[3.646, 9.721, 7.963], [2.177, 10.212, 4.884], [5.231, 2.646, 2.993], [3.11, 7.86, 5.572], [6.62, 8.771, 6.433], [0.122, 6.346, 8.417], [9.223, 8.845, 4.71], [5.794, 9.062, 1.341], [3.129, 0.704, 2.468], [5.34, 7.582, 9.078], [4.711, 4.647, 8.562], [10.23, 0.413, 3.216], [2.38, 2.534, 8.391], [1.272, 8.098, 2.846], [4.203, 3.41, 0.548], [0.588, 6.709, 0.862], [4.645, 6.229, 1.224], [4.264, 5.224, 4.078], [5.238, 6.555, 6.163], [7.236, 2.995, 6.915], [6.767, 7.152, 3.541], [9.134, 9.145, 1.263], [3.979, 2.675, 5.989], [0.799, 9.395, 7.067], [0.937, 3.776, 0.106], [7.799, 6.654, 1.02]], "N": [[3.601, 1.127, 8.15], [0.189, 2.306, 9.658], [1.848, 7.944, 1.147], [4.912, 8.328, 5.578], [0.088, 3.214, 1.651], [2.518, 9.305, 6.573], [9.806, 0.435, 1.444], [8.029, 2.178, 0.32], [0.873, 2.467, 7.145], [3.45, 6.046, 5.555], [3.367, 3.896, 7.351], [4.635, 7.906, 0.348]], "O": [[5.536, 2.335, 6.875], [7.488, 8.5, 1.394], [0.688, 5.503, 9.995], [10.248, 8.237, 8.211], [8.379, 9.946, 9.786], [9.474, 7.484, 0.508], [6.218, 6.431, 1.932], [7.607, 2.441, 5.321], [8.058, 4.911, 0.664], [8.569, 2.376, 7.789], [10.2, 0.212, 8.027], [2.582, 3.275, 10.083], [0.543, 6.411, 2.662], [2.705, 9.015, 9.242], [3.539, 10.047, 1.222], [4.45, 5.102, 10.302], [1.402, 5.973, 7.337], [4.568, 3.453, 4.457], [3.929, 0.116, 4.053], [6.292, 10.415, 5.361], [7.536, 8.26, 4.79], [9.798, 4.668, 4.157], [5.096, 2.988, 9.402], [5.335, 9.02, 8.052], [9.994, 7.219, 5.003], [1.688, 4.16, 5.277], [3.732, 5.397, 2.457], [8.104, 9.357, 7.16], [6.869, 6.961, 6.908], [0.255, 9.83, 5.426], [6.509, 0.954, 8.716], [0.045, 2.265, 4.246], [5.846, 5.943, 4.552], [1.591, 0.386, 3.25], [6.624, 4.543, 7.761], [9.0, 5.703, 8.049], [5.6, 8.753, 3.08], [8.386, 6.534, 2.947], [2.328, 8.445, 4.137], [6.11, 0.225, 0.711], [5.887, 3.502, 1.575], [8.174, 3.219, 2.779], [10.049, 8.92, 2.999], [6.274, 1.333, 3.304], [2.516, 1.706, 5.332], [4.675, 6.341, 7.956], [8.633, 0.241, 4.144], [6.952, 6.783, 9.464], [3.786, 2.278, 1.999]], "Si": [[9.753, 3.409, 3.159], [7.527, 3.528, 1.263], [7.233, 0.79, 10.168], [10.052, 1.955, 8.122], [9.065, 9.459, 8.394], [9.744, 1.91, 0.682], [2.407, 5.064, 6.476], [7.446, 5.98, 8.092], [1.142, 2.646, 5.496], [9.741, 6.225, 3.777], [3.081, 8.736, 0.366], [5.166, 9.53, 4.434], [7.294, 1.094, 4.522], [5.133, 1.712, 8.382]]}}, "run_times": ["melt and quench on the learned potential PET-MAD-S 1.6, 6 runs (101 to 103 atoms): 6,941 to 7,217 s each on 4 vCPUs (AMD EPYC).", "r²SCAN+rVV10 relaxation in VASP, 6 runs (101 to 103 atoms): 163 to 253 s each on 16 vCPUs (AMD EPYC, Intel Xeon).", "r²SCAN response to a field in VASP, 4 runs (101 to 103 atoms): 486 to 743 s each on 16 vCPUs (AMD EPYC, Intel Xeon).", "r²SCAN+rVV10 force constants in VASP, 4 runs (101 to 103 atoms): 448 to 539 s each on 16 vCPUs (AMD EPYC, Intel Xeon).", "r²SCAN+rVV10 elastic constants in VASP, 6 runs (101 to 103 atoms): 481 to 776 s each on 16 vCPUs (AMD EPYC, Intel Xeon).", "HSE06 levels in VASP, 4 runs (101 to 103 atoms): 79 to 143 s each on 16 vCPUs (AMD EPYC, Intel Xeon).", "r²SCAN optical spectrum in VASP, 4 runs (101 to 103 atoms): 279 to 535 s each on 16 vCPUs (AMD EPYC, Intel Xeon)."]}